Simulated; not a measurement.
{"formula": "BaNp2F8", "space_group": "C2/m", "property": "band gap", "method": {"name": "HSE06, without phonons or spin–orbit coupling", "program": "dft", "known_error": "We have no test on such magnets, and in our tests on four magnetic dioxides of actinides HSE06 missed the measured gap by 0.3 eV on average."}, "notes": ["Whether the gap is direct is judged in the zone of the magnetic cell, which is twice as large as the crystal's primitive cell and folds its bands.", "Spin–orbit coupling, which is left out, splits a partly filled f shell, and may change this gap markedly.", "The remaining notes are on the crystal's structure and ground state.", "A partly filled 5f shell has several states in r²SCAN, and a calculation can end in one that is up to 0.1 eV per atom above the lowest, with another gap and another ranking of the magnetic orders.", "The ground state's moments on neptunium are the spins alone, without the orbital moments that spin–orbit coupling brings. The real moments on neptunium, and their order, may be quite different, or they may vanish.", "r²SCAN puts the filled 5f levels of neptunium too high and the empty ones too low, so the real gap may be much wider than r²SCAN's, as it was by 1.5 to 2 eV in our tests of three dioxides.", "r²SCAN can choose the wrong magnetic order, or give one to a crystal that really has none."], "values": {"band_gap_eV": 3.83, "gap_type": "indirect, but nearly direct", "least_direct_gap_eV": 3.85, "band_gap_with_spin_orbit_eV": null}, "structure": {"cell": {"a": 7.285, "b": 10.971, "c": 4.408, "beta": 101.57}, "sites": [["Ba", "2a", 0, 0, 0], ["Np", "4h", 0, 0.3236, 0.5], ["F", "4g", 0, 0.2449, 0], ["F", "4i", 0.3764, 0, 0.2078], ["F", "8j", 0.187, 0.1373, 0.5722]], "relaxed_in": "r²SCAN", "starting_structure": "a calculated one from the Alexandria database"}, "ground_state": {"method": "r²SCAN", "program": "dft", "energy_above_hull_meV_per_atom": 31, "band_gap_eV": 2.05, "band_gap_with_spin_orbit_eV": 1.86, "magnetic_order": "antiferromagnetic"}, "notes_on_the_results": {"notes": ["HSE06 with spin–orbit coupling isn't set up here for magnets. The change that the coupling makes in r²SCAN would leave a gap of 3.64 eV, but what it does to this partly filled shell there needn't hold in HSE06."]}, "run_times": {"this_property": ["HSE06 single point with band energies, 2 runs (22 atoms, 24 k-points, bands at 3 k-points, spin-polarised): 8.3 to 8.5 min each on 16 vCPUs (Intel Xeon).", "PBEsol+U single point, 2 runs (22 atoms, 8 k-points, spin-polarised): 26 to 62 s each on 4 vCPUs (Intel Xeon).", "PBEsol+U search for the lowest filling of the orbitals (22 atoms, 8 k-points, spin-polarised, light settings): 3.0 min on 4 vCPUs (Intel Xeon).", "Together these used 4.8 vCPU-hours."]}}